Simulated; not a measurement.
{"title": "Later ligand exchange, on β-Si₃N₄(0001) with 6.0 NH₂ and 6.0 NH per nm²: first Ti(OiPr)₄ binds at N–H and loses OiPr as iPrOH; and in this step the grafted group loses OiPr as iPrOH to another N–H", "sort": "later ligand exchange", "process": "Steps of this sort occur in a precursor's half-cycle of atomic layer deposition. These molecules and this surface are one of many combinations that were calculated for comparison, and need not be a working process.", "equation": "N–H* + N–Ti(OiPr)₃* → (N)₂Ti(OiPr)₂* + iPrOH", "notation": "A star marks what is bound to the surface. The atoms before a grafted atom count the surface's hydrogens that its ligands have taken, and it may be bonded to more. OiPr is isopropoxo.", "surface": "β-Si₃N₄(0001) with 6.0 NH₂ and 6.0 NH per nm², carrying the product of N–H* + Ti(OiPr)₄ → N–Ti(OiPr)₃* + iPrOH. Its Ti atom is bonded to one NH of the face's own", "molecules": ["Ti(OiPr)₄, tetraisopropoxotitanium (TTIP)", "iPrOH, isopropanol"], "series": [{"series": "on several surfaces: first Ti(OiPr)₄ binds at X–H and loses OiPr as iPrOH; and in this step the grafted group loses OiPr as iPrOH to another X–H", "what_changes": "the surface", "here": "β-Si₃N₄(0001) with 6.0 NH₂ and 6.0 NH per nm²"}, {"series": "on β-Si₃N₄(0001) with 6.0 NH₂ and 6.0 NH per nm²: first TiL₄ binds at N–H and loses L as HL; and in this step the grafted group loses L as HL to another N–H", "what_changes": "the ligand L", "here": "OiPr"}, {"series": "on β-Si₃N₄(0001) with 6.0 NH₂ and 6.0 NH per nm²: Ti(OiPr)₄ loses one OiPr after another, the first as it arrives from the gas", "what_changes": "the number of ligands already lost", "here": 1}], "method": {"slab": "The slab was cut from the bulk crystal, with five atomic planes. Its lowest layers are held at the bulk's places, and their cut bonds are capped with H. Its top was annealed with the learned potential PET-MAD-S 1.6, and r²SCAN+rVV10 then chose among several forms. The cell has r²SCAN+rVV10's own lattice constants. The crystal's own narrow channels run straight through the slab, to its held back. For this record DFT relaxed all but the 60 held atoms of the slab's 192 (TiSi₄₅C₉H₆₅N₆₉O₃), in a periodic cell of 13.16 by 13.16 Å at 120° (1.50 nm²) that is 27.5 Å high. Any DFT that went into making the slab beforehand, as for its lattice constants, was done in our DFT code, another plane-wave PAW code.", "dft": "Plane-wave PAW DFT in VASP 6.6.1, with a cutoff of 500 eV, the Γ point alone, Gaussian smearing of 0.01 eV and a dipole correction. Each gas is one molecule in a box, at the same cutoff. The PAW datasets are VASP's C_GW_new, H_GW, N_GW_new, O_GW_new, Si and Ti_sv_GW, whose projectors are applied in real space on slabs. Structures were converged on r²SCAN+rVV10's own forces, to 0.03 eV/Å unless a doubt says otherwise, by our optimiser, in which a learned potential only chooses the next point. Each energy is then a single point from a fresh start, with its total moment held at a whole number. Where a closed shell on a slab had orbitals that polarise easily, or a narrow gap, a start with opposed moments was tried too, and a triplet if that won, if the gap was narrow or, in r²SCAN+rVV10, if one atom had filled and empty levels close together. A molecule with a small gap was tried at other total moments. Other methods began from r²SCAN+rVV10's moments, and on a slab kept an open shell's total. The lowest state is given, and that search can miss a lower one. The values in HSE06-D3(BJ), rev-vdW-DF2 and RPBE are such single points on r²SCAN+rVV10's structures, and not those methods' own minima or saddles. RPBE has no dispersion term, so can put a state that dispersion binds, as it does a large adsorbed molecule, far too high. Short launches in RPBE start each run, seed its spins, and print the charges of r²SCAN+rVV10's orbitals, which they then hold still. Their energies and forces, of which VASP can warn, aren't used.", "search": "Paths were searched with the potential PET-MAD (PET-MAD-S 1.6, learned from r²SCAN without spin), with D3(BJ) added. From 21 choices of reacting atoms it relaxed 224 poses with the bonds half made, tried to climb from 32 of them to saddles, and drove the bonds from 20 other starts, and found 48 paths, repeats included. The choices were of these sorts: at an NH₂ bonded to one Si, with that group's own hydrogen; at an NH bonded to two Si, with that group's own hydrogen; at an NH bonded to two Si, with the proton of a neighbour, an NH₂ bonded to one Si; at an NH₂ bonded to one Si, with the proton of a neighbour, an NH bonded to two Si. A second learned potential made 192 further searches for saddles. 6 of the lowest paths were then tried in DFT. The record gives one that runs downhill from the gas if there is one, and otherwise the lowest, preferring those without side reactions. Each saddle has a negative curvature in DFT, and was followed down on both sides. A lower path, or another reaction altogether, may exist.", "clusters": "A value “on a cluster” is the slab's in HSE06-D3(BJ), plus the named method's less HSE06-D3(BJ)'s on C3H21N5O3Si3Ti, which is cut from each structure around the reacting atoms, with H on its 10 cut bonds. A gas is its own cluster. Those runs are PySCF's, all-electron and scalar-relativistic (X2C), with density fitting and no counterpoise correction. The functionals are in x2c-TZVPPall with added diffuse functions, and the VV10 and rVV10 terms are evaluated on densities that were converged without them. Whatever the cluster leaves out, such as most of a molecule's binding by dispersion, stays the hybrid's. As a test of the cut, the change from r²SCAN+rVV10 to HSE06-D3(BJ) in the barrier differs by 0.00 eV between cluster and slab, or 0% of that value. In six other cases, ωB97M-V's values on a cluster lay a mean 0.07 eV (6%) from its values on the whole slab in our DFT code, mostly binding more, and 0.19 eV (25%) for one adsorption.", "zero_point_terms": "They are harmonic, from the vibrations of 20 atoms at and around the reacting bonds, with all the others held. Each is for r²SCAN+rVV10's own states, and needn't suit a method whose value is between others. DFT's are from central differences of 0.03 Å, which soften the turning of an X–H, so that a free H₂'s or HF's reads up to about 200i cm⁻¹. "}, "known_errors": ["This sort of step missed our check against measurements. Against 4 measured apparent activation energies, of silanes with silica's OH and of water with Al–CH₃, with zero-point terms added, r²SCAN+rVV10 was off by 0.27 eV on average (31% of their mean size), and too low in 2. On the same structures the error was 0.26 eV (30%) in HSE06-D3(BJ), 0.28 eV (33%) in rev-vdW-DF2, 0.48 eV (56%) in RPBE. Of 5 differences over 0.3 eV between those cases, r²SCAN+rVV10 had the right sign in 3, and was off by 0.45 eV (55%) on average. One reference was measured in supercritical CO₂, and one is our slope through two measured rates. No barrier of a metal precursor, or on a nitride, was checked. As a rough test of energies, one molecule's ligand exchanges in r²SCAN+rVV10 released this share of a whole cycle's measured heat, which includes the film's condensation: 72% for Al₂O₃. These checks, and any counts of repeated searches, are from calculations in our DFT code, another code. On our DFT code's structures for 81 cases, VASP's barriers and energies differed from that code's by a mean 0.016 eV in r²SCAN+rVV10 (1.4% of their mean size), by 0.009 eV or less in HSE06-D3(BJ) and RPBE (under 1%), and by 0.031 eV in rev-vdW-DF2 (3%). In the 38 quickest of 64 cases that were repeated whole, r²SCAN+rVV10's values differed by a median 0.013 eV (1%). But three of those searches ended with another path or site, and had values up to fourfold, or 1.5 eV, apart.", "In 97 random steps of this kind, searched with one potential, a second search with twice the tries found a path more than 0.1 eV lower, or one with no barrier, in 16, where barriers averaged 0.9 eV. Three slower ones hadn't ended, and neither search can find a mechanism that wasn't among its routes.", "In our DFT code, a finer k-mesh moved barriers and reaction energies by under 0.01 eV on average (under 1%), and by 0.17 eV at most.", "Energies are electronic ones, extrapolated to no smearing, with no zero-point, thermal or entropy terms and no spin–orbit coupling. They hold for this slab and coverage, and the slab's size wasn't varied for this case."], "doubts": ["Some of these results are doubtful; see the notes after them."], "reacting_bonds": {"site_and_mechanism": "at an NH₂ bonded to one Si, with that group's own hydrogen", "bonds_to_form": ["H148–O163", "Ti159–N142"], "bonds_to_break": ["N142–H148"], "bonds_free_to_break_or_stay": ["Ti159–O163"]}, "outcome": "One saddle was found on the path. The path's largest rise is from the surface before the step to the products apart.", "values": [{"quantity": "barrier", "definition": "The energy of the saddle less that of the surface before the step. The path itself starts 0.03 eV above the latter, and no barrier between those two was calculated.", "eV": {"r²SCAN+rVV10": 1.09, "HSE06-D3(BJ)": 1.16, "rev-vdW-DF2": 1.08, "RPBE": 1.41, "ωB97M-V on a cluster": 1.17}, "agreement": "The slab's 3 methods with dispersion span 0.08 eV, or 7% of r²SCAN+rVV10's value.", "zero_point_term_to_add_eV": {"r²SCAN+rVV10": -0.02}}, {"quantity": "reverse barrier", "definition": "The energy of the saddle less that of the path's end.", "eV": {"r²SCAN+rVV10": 0.22, "HSE06-D3(BJ)": 0.27, "rev-vdW-DF2": 0.2, "RPBE": 0.34, "ωB97M-V on a cluster": 0.25}, "agreement": "The slab's 3 methods with dispersion span 0.07 eV, or 32% of r²SCAN+rVV10's value.", "zero_point_term_to_add_eV": {"r²SCAN+rVV10": -0.02}}, {"quantity": "largest rise", "definition": "Each method's own largest rise from one state to a later one, between the reactants and the products, among the states that it calculated. In r²SCAN+rVV10 it's from the surface before the step to the products apart.", "eV": {"r²SCAN+rVV10": 1.53, "HSE06-D3(BJ)": 1.51, "rev-vdW-DF2": 1.46, "RPBE": 1.41, "ωB97M-V on a cluster": 1.5}, "agreement": "The slab's 3 methods with dispersion span 0.07 eV, or 5% of r²SCAN+rVV10's value.", "zero_point_term_to_add_eV": {"r²SCAN+rVV10": -0.03}}, {"quantity": "reaction energy", "definition": "The energy of the products apart less that of the surface before the step. It's negative where the step releases energy. The surface after was relaxed from this path's end, and may not be in its lowest form.", "eV": {"r²SCAN+rVV10": 1.53, "HSE06-D3(BJ)": 1.51, "rev-vdW-DF2": 1.46, "RPBE": 0.91, "ωB97M-V on a cluster": 1.5}, "agreement": "The slab's 3 methods with dispersion agree on the sign, and span 0.07 eV, or 5% of r²SCAN+rVV10's value. RPBE, without dispersion, has the same sign as r²SCAN+rVV10.", "zero_point_term_to_add_eV": {"r²SCAN+rVV10": -0.03}}, {"quantity": "reaction energy to the lowest product found", "definition": "The same equation's energy, to the lowest product of a separate search over sites and conformers, which a learned potential proposed and DFT relaxed. No path to that product was calculated. This case's series take this value. Its route or site, before it relaxed: at an NH bonded to two Si, with that group's own hydrogen. In it N101 is bonded to Si65, Si89 and Ti159; Ti159 is bonded to O163, O174, N134, N101 and N152. It's the lower of the two in r²SCAN+rVV10, but in RPBE the product of the plain reaction energy lies lower.", "eV": {"r²SCAN+rVV10": 1.22, "HSE06-D3(BJ)": 1.19, "rev-vdW-DF2": 1.22, "RPBE": 1.13}, "agreement": "The slab's 3 methods with dispersion agree on the sign, and span 0.03 eV, or 2% of r²SCAN+rVV10's value. RPBE, without dispersion, has the same sign as r²SCAN+rVV10."}, {"quantity": "reaction energy before anything leaves", "definition": "The energy of the path's end less that of the surface before the step.", "eV": {"r²SCAN+rVV10": 0.87, "HSE06-D3(BJ)": 0.89, "rev-vdW-DF2": 0.87, "RPBE": 1.08, "ωB97M-V on a cluster": 0.91}, "agreement": "The slab's 3 methods with dispersion agree on the sign, and span 0.02 eV, or 2% of r²SCAN+rVV10's value. RPBE, without dispersion, has the same sign as r²SCAN+rVV10.", "zero_point_term_to_add_eV": {"r²SCAN+rVV10": 0.0}}, {"quantity": "desorption energy of what leaves", "definition": "The energy of the products apart less that of the path's end. It includes the surface's relaxation afterwards, and no barrier to it was searched for.", "eV": {"r²SCAN+rVV10": 0.66, "HSE06-D3(BJ)": 0.62, "rev-vdW-DF2": 0.59, "RPBE": -0.17, "ωB97M-V on a cluster": 0.59}, "agreement": "The slab's 3 methods with dispersion agree on the sign, and span 0.07 eV, or 11% of r²SCAN+rVV10's value. RPBE, without dispersion, has the opposite sign to r²SCAN+rVV10.", "zero_point_term_to_add_eV": {"r²SCAN+rVV10": -0.03}}], "rate_constants": {"about": "log₁₀ of rates in s⁻¹ over one saddle at one site, by harmonic transition-state theory. Each takes its method's energies, and r²SCAN+rVV10's quantum vibrations of the atoms that the zero-point terms cover, with those under 50 cm⁻¹ raised to that. The spread is that of the methods with dispersion. It isn't the whole error, since tunnelling, other paths, anharmonic motion and the other atoms' entropy are left out. None is given where a barrier is too low for the theory, or from a molecule that the method binds by under 3kT. They haven't been checked against measurements, and aren't rates of growth or etching.", "tables": [{"of": "From the surface before the step over the saddle. The products lie above this saddle, so the whole step can be far slower.", "rates": [{"celsius": 100, "log10_per_second": {"r²SCAN+rVV10": -2.1, "HSE06-D3(BJ)": -3.1, "rev-vdW-DF2": -1.9, "RPBE": -6.5, "ωB97M-V on a cluster": -3.1}, "spread_in_decades": 1.2}, {"celsius": 200, "log10_per_second": {"r²SCAN+rVV10": 0.9, "HSE06-D3(BJ)": 0.2, "rev-vdW-DF2": 1.0, "RPBE": -2.6, "ωB97M-V on a cluster": 0.1}, "spread_in_decades": 0.9}, {"celsius": 300, "log10_per_second": {"r²SCAN+rVV10": 2.8, "HSE06-D3(BJ)": 2.2, "rev-vdW-DF2": 3.0, "RPBE": 0.0, "ωB97M-V on a cluster": 2.2}, "spread_in_decades": 0.8}, {"celsius": 400, "log10_per_second": {"r²SCAN+rVV10": 4.2, "HSE06-D3(BJ)": 3.7, "rev-vdW-DF2": 4.3, "RPBE": 1.8, "ωB97M-V on a cluster": 3.7}, "spread_in_decades": 0.6}]}, {"of": "Backwards from the path's end over the saddle. The molecule can desorb instead, so this doesn't rank gases by how readily they react.", "rates": [{"celsius": 100, "log10_per_second": {"r²SCAN+rVV10": 9.4, "HSE06-D3(BJ)": 8.7, "rev-vdW-DF2": 9.6, "RPBE": null, "ωB97M-V on a cluster": 8.9}, "spread_in_decades": 0.9}, {"celsius": 200, "log10_per_second": {"r²SCAN+rVV10": 9.9, "HSE06-D3(BJ)": 9.4, "rev-vdW-DF2": 10.1, "RPBE": null, "ωB97M-V on a cluster": 9.6}, "spread_in_decades": 0.7}, {"celsius": 300, "log10_per_second": {"r²SCAN+rVV10": 10.3, "HSE06-D3(BJ)": 9.8, "rev-vdW-DF2": 10.4, "RPBE": null, "ωB97M-V on a cluster": 10.0}, "spread_in_decades": 0.6}, {"celsius": 400, "log10_per_second": {"r²SCAN+rVV10": 10.5, "HSE06-D3(BJ)": 10.2, "rev-vdW-DF2": 10.7, "RPBE": null, "ωB97M-V on a cluster": 10.3}, "spread_in_decades": 0.5}]}]}, "notes": ["HSE06-D3(BJ)'s exact exchange is on VASP's coarser grid (PRECFOCK = Fast). "], "states": {"about": "All of these are r²SCAN+rVV10's, unless a key names another method. An atom's number is its place in the cell, and a bonded neighbour is any atom within about 1.3 times the sum of the covalent radii, which at a saddle can be a mere contact. Energies count from the surface before the step, with any arriving gas far away. An imaginary wavenumber is from DFT's curvature along a direction that the optimiser's model gave, so its size is roughly a lower limit. Stiff vibrations are the harmonic ones above 1300 cm⁻¹, of the atoms around the reacting bonds alone. A slab's gap and edges are those of the whole thin slab at its k-points, surface states and underside included, so they aren't the material's own. Where a molecule has no bound empty level, its LUMO is a state of its box. The dipole is the whole cell's, and is positive where its positive end is on top. Bader's charges are from VASP's smooth valence density, in basins that critic2 found, and in tests lay up to 0.23 e from those of our DFT code (about 6% of Si's, and 10% of H's). ", "in_order": [{"state": "the surface before the step", "is": "a minimum", "energy_eV": 0.0, "lengths_Å": {"H148–O163": 2.17, "Ti159–N142": 4.02, "N142–H148": 1.02, "Ti159–O163": 1.83}, "bonded_neighbours_Å": {"N142": "H146 1.01, H148 1.02, Si89 1.72", "H148": "N142 1.02", "Ti159": "O174 1.80, O185 1.81, O163 1.83, N134 1.89", "O163": "C161 1.43, Ti159 1.83"}, "bader_charges_e": {"N142": -1.68, "H148": 0.45, "Ti159": 2.19, "O163": -1.17}, "gap_eV": {"r²SCAN+rVV10": 2.67, "HSE06-D3(BJ)": 3.8}, "band_edges_from_the_vacuum_eV": {"r²SCAN+rVV10": {"highest_filled": -4.33, "lowest_empty": -1.66}, "HSE06-D3(BJ)": {"highest_filled": -4.94, "lowest_empty": -1.14}}, "dipole_e_Å": 0.68}, {"state": "the path's start", "is": "a minimum", "energy_eV": 0.03, "lengths_Å": {"H148–O163": 2.35, "Ti159–N142": 3.91, "N142–H148": 1.01, "Ti159–O163": 1.84}}, {"state": "the saddle", "is": "a saddle", "energy_eV": 1.09, "lengths_Å": {"H148–O163": 1.02, "Ti159–N142": 2.15, "N142–H148": 1.58, "Ti159–O163": 2.58}, "angles_deg": {"N142–H148–O163": 149, "Ti159–O163–H148": 68, "H148–N142–Ti159": 78, "O163–Ti159–N142": 63}, "bonded_neighbours_Å": {"N142": "H146 1.02, Si89 1.70, Ti159 2.15", "H148": "O163 1.02", "Ti159": "O185 1.79, O174 1.85, N134 1.96, N142 2.15, N95 2.36", "O163": "H148 1.02, C161 1.43"}, "bader_charges_e": {"N142": -1.77, "H148": 0.64, "Ti159": 2.18, "O163": -1.24}, "gap_eV": {"r²SCAN+rVV10": 2.68, "HSE06-D3(BJ)": 3.82}, "dipole_e_Å": 0.56, "other_bonds_since_the_reactants": "N95–Ti159 formed"}, {"state": "the path's end", "is": "a minimum", "energy_eV": 0.87, "lengths_Å": {"H148–O163": 1.0, "Ti159–N142": 2.05, "N142–H148": 1.76, "Ti159–O163": 3.51}, "bonded_neighbours_Å": {"N142": "H146 1.02, Si89 1.72, Ti159 2.05", "H148": "O163 1.00", "Ti159": "O185 1.78, O174 1.82, N134 1.94, N142 2.05, N95 2.44", "O163": "H148 1.00, C161 1.42"}, "bader_charges_e": {"N142": -1.75, "H148": 0.65, "Ti159": 2.16, "O163": -1.25}, "gap_eV": {"r²SCAN+rVV10": 2.88, "HSE06-D3(BJ)": 4.01}, "dipole_e_Å": 0.58, "other_bonds_since_the_reactants": "N95–Ti159 formed"}, {"state": "the surface after the step", "is": "a minimum", "lengths_Å": {"Ti159–N142": 2.01}, "stiff_vibrations_per_cm": [3509, 3563], "bonded_neighbours_Å": {"N142": "H146 1.02, Si89 1.71, Ti159 2.01", "Ti159": "O185 1.79, O174 1.83, N134 1.96, N142 2.01, N95 2.44"}, "bader_charges_e": {"N142": -1.75, "Ti159": 2.16}, "gap_eV": {"r²SCAN+rVV10": 3.07, "HSE06-D3(BJ)": 4.17}, "band_edges_from_the_vacuum_eV": {"r²SCAN+rVV10": {"highest_filled": -4.5, "lowest_empty": -1.44}, "HSE06-D3(BJ)": {"highest_filled": -5.12, "lowest_empty": -0.95}}, "dipole_e_Å": 0.54, "other_bonds_since_the_reactants": "N95–Ti159 formed"}, {"state": "the leaving gas", "is": "a molecule of C₃H₈O", "lengths_Å": {"H148–O163": 0.96}, "bonded_neighbours_Å": {"H148": "O163 0.96", "O163": "H148 0.96, C161 1.43"}, "bader_charges_e": {"H148": 0.61, "O163": -1.18}, "homo_lumo_gap_eV": {"r²SCAN+rVV10": 6.25, "HSE06-D3(BJ)": 6.87}}]}, "structures": {"about": "Positions in Å of the reacting groups and the atoms that hold them, with the vacuum along +z. The slab is periodic in its plane, so two bonded atoms may be printed a cell apart. The minima and saddles are r²SCAN+rVV10's.", "the path's start": "Si89 10.48 0.24 13.02; N95 8.77 0.01 13.16; N134 8.58 -2.41 14.46; N142 10.88 1.13 14.43; H146 11.86 1.30 14.64; H148 10.35 0.88 15.26; Ti159 8.97 -1.79 16.20; C160 9.85 1.39 17.99; C161 8.59 0.55 17.83; C162 7.32 1.37 18.01; O163 8.58 -0.02 16.52; H164 10.74 0.77 17.82; H165 9.85 2.22 17.28; H166 9.91 1.80 19.01; H167 8.60 -0.26 18.57; H168 6.44 0.75 17.85; H169 7.27 1.78 19.02; H170 7.30 2.20 17.30; O174 7.94 -2.80 17.28; O185 10.71 -2.04 16.66", "the saddle": "Si89 10.51 0.22 13.02; N95 8.76 0.03 13.26; N134 8.76 -2.13 14.54; N142 10.82 0.71 14.62; H146 11.78 0.67 14.94; H148 10.01 1.78 15.46; Ti159 9.28 -0.51 15.49; C160 10.51 3.40 17.38; C161 9.35 2.42 17.29; C162 8.05 3.01 17.80; O163 9.14 2.04 15.94; H164 11.44 2.94 17.01; H165 10.31 4.28 16.76; H166 10.68 3.72 18.41; H167 9.58 1.53 17.89; H168 7.24 2.29 17.68; H169 8.13 3.29 18.85; H170 7.80 3.91 17.22; O174 7.73 -0.24 16.48; O185 10.36 -1.26 16.70", "the path's end": "Si89 10.49 0.23 13.02; N95 8.76 0.00 13.23; N134 8.69 -2.20 14.52; N142 10.73 0.72 14.65; H146 11.69 0.76 14.98; H148 9.96 2.07 15.46; Ti159 9.47 -0.68 15.46; C160 11.36 3.51 17.21; C161 9.95 2.93 17.23; C162 8.98 3.81 18.00; O163 9.45 2.80 15.91; H164 12.03 2.88 16.63; H165 11.34 4.50 16.74; H166 11.76 3.61 18.22; H167 9.97 1.93 17.70; H168 7.98 3.37 17.98; H169 9.29 3.92 19.04; H170 8.93 4.80 17.54; O174 8.20 0.02 16.56; O185 10.61 -1.56 16.53"}, "notes_on_the_results": {"doubts": ["The step draws N134 and N142, which are to hold Ti159, from 4.2 to 3.5 Å apart. Its energies include any strain of that, and may be far lower at a closer pair."]}, "run_times": ["search for the lowest product with the learned potential PET-MAD and D3(BJ), 2 runs (192 to 204 atoms): 811 to 1,498 s each on 16 vCPUs (AMD EPYC).", "first guesses at the step's saddles with the learned potential PET-MAD and D3(BJ), 2 runs (192 to 204 atoms): 1,339 to 2,299 s each on 16 vCPUs (AMD EPYC).", "relaxations with a learned potential, and not DFT, 2 runs (180 to 192 atoms): 17 to 55 s each on one shared H100.", "checks of the proposed structures with the learned potential PET-MAD and D3(BJ), 3 runs (192 to 204 atoms): 112 to 414 s each on 8 vCPUs (AMD EPYC, Intel Xeon).", "search for the step's paths with the learned potential PET-MAD and D3(BJ) (192 atoms): 5,499 s on 16 vCPUs (Intel Xeon).", "searches for saddles and their ends with a learned potential, and not DFT, 3 runs (192 atoms): 41 to 345 s each on one shared H100.", "single points of a molecule or a capped cluster in HSE06-D3(BJ), ωB97M-V, r²SCAN+rVV10, in a triple-zeta basis, in PySCF, 4 runs (24 to 36 atoms): 230 to 499 s each on 16 vCPUs (Intel Xeon).", "single points of a molecule or a capped cluster in HSE06-D3(BJ), ωB97M-V, r²SCAN+rVV10, in a triple-zeta basis, in PySCF (12 atoms): 50 s on 8 vCPUs (Intel Xeon)."]}